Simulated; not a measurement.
{"formula": "RbY3F10", "space_group": "Fm-3m", "property": "band gap", "method": {"name": "HSE06, without phonons or spin–orbit coupling, but for the values that name the coupling", "program": "dft"}, "structure": {"cell": {"a": 11.589}, "sites": [["Rb", "8c", 0.25, 0.25, 0.25], ["Y", "24e", 0.2599, 0, 0], ["F", "32f", 0.3893, 0.3893, 0.3893], ["F", "48h", 0, 0.1655, 0.1655]], "relaxed_in": "r²SCAN", "starting_structure": "a calculated one from the Materials Cloud three-dimensional crystals database, as copied in the data set Massive Atomic Diversity"}, "values": {"band_gap_eV": 9.31, "gap_type": "direct", "valence_top_at": "Γ", "conduction_bottom_at": "Γ", "least_direct_gap_eV": 9.31, "band_gap_with_spin_orbit_eV": 9.31}, "ground_state": {"method": "r²SCAN", "program": "dft", "energy_above_hull_meV_per_atom": 0, "band_gap_eV": 7.77, "magnetic_order": "none"}, "notes_on_the_results": {"notes": ["Spin–orbit coupling doesn't change the gap in r²SCAN on this structure, and so is taken not to change HSE06's."], "on_the_method": {"known_error": "In our tests on 19 halides to which it gave over 6 eV, HSE06 was 2 eV narrower than the measured gap on average."}}, "run_times": {"this_property": ["HSE06 single point with band energies (28 atoms, 16 k-points, bands at 2 k-points): 17 s on 16 vCPUs (AMD EPYC).", "r²SCAN+SOC single point with band energies (28 atoms, 3×3×3 k-mesh, with a search for the band edges over many further k-points): 10 s on 16 vCPUs (AMD EPYC).", "Together these used 7.2 vCPU-minutes.", "Of these, the runs added for a study of the band edges with spin–orbit coupling (methods run: r²SCAN+SOC) used 2.7 vCPU-minutes.", "A calculation may also rest on runs that weren't added for it."]}}